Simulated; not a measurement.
{"formula": "Sr3Pt2Bi3", "space_group": "Cmcm", "property": "relaxed structure and formation energy", "method": {"name": "r²SCAN+rVV10", "program": "dft", "known_error": "On compounds with a large volume per atom in our tests, it missed measured formation enthalpies by 0.06 eV per atom and volumes by 1.7% on average. Its competing phases and elements may have used any of our builds. Put on one zero, their energies agreed within 0.13 meV per atom in nine of ten, but about one magnetic run in fifty ended in another state."}, "notes": ["A learned potential took the relaxation's first steps, and DFT finished it. No distortion of lower symmetry was looked for, except any that an order of spins or orbitals brings, so the crystal may be unstable against one.", "The values with spin–orbit coupling rest on a further run, with no atom moved. All the others leave it out. In our tests on four compounds of Pb, formation energies lay 0.12 eV per atom below measured enthalpies on average without the coupling, and 0.03 below with it.", "The hull is built from a list of measured and predicted phases of these elements, in the same method. Most of those were relaxed by a learned potential and then loosely by DFT, which in a few left the potential's cell as it was.", "In our tests the cohesive energies of 22 transition metals missed by 0.4 eV per atom on average, and a compound carries its elements' errors in proportion.", "Without spin–orbit coupling, which lowers free atoms of Tl, Pb, Bi and Po, the cohesive energy is too high.", "The states at the Fermi level are averaged over about 0.1 eV.", "A label such as Sr1 counts that element's sites, in the structure's order.", "The formation energy is relative to fcc Sr (ferromagnetic in r²SCAN+rVV10, unlike the real metal; the moments lower that metal by about 8 meV per Sr atom), fcc Pt and rhombohedral Bi.", "Our list of phases has no other structure of this formula, so none was compared."], "values": {"formation_energy_eV_per_atom": -0.887, "energy_above_hull_meV_per_atom": 20, "cohesive_energy_eV_per_atom": 4.1, "band_gap_eV": 0.0, "states_at_fermi_level_per_eV_per_atom": 0.34, "unenhanced_sommerfeld_coefficient_mJ_per_K2_per_mol_of_atoms": 0.8, "density_g_per_cm3": 9.42, "volume_Å3_per_atom": 28.19, "magnetic_order": "none", "formation_energy_with_spin_orbit_eV_per_atom": -0.843, "band_gap_with_spin_orbit_eV": 0.0, "states_at_fermi_level_with_spin_orbit_per_eV_per_atom": 0.31, "dimensions_of_bonding": 3, "is_polar": false, "nearest_neighbours_Å": {"Pt–Bi": 2.76, "Sr–Pt": 3.28, "Sr–Bi": 3.34}, "neighbours": {"Sr1": "5 Bi (2 at 3.34, 1 at 3.50 and 2 at 3.51 Å), 4 Pt at 3.43 Å and 6 Sr (2 at 3.98 and 4 at 4.17 Å)", "Sr2": "4 Pt (1 at 3.28, 2 at 3.50 and 1 at 3.69 Å), 7 Bi at 3.36 to 3.72 Å and 4 Sr (1 at 3.98, 1 at 4.08 and 2 at 4.17 Å)", "Pt": "4 Bi (2 at 2.76, 1 at 2.85 and 1 at 2.98 Å) and 6 Sr at 3.28 to 3.69 Å", "Bi1": "2 Pt at 2.85 Å (111° apart) and 7 Sr (2 at 3.34, 4 at 3.42 and 1 at 3.50 Å)", "Bi2": "3 Pt (2 at 2.76 and 1 at 2.98 Å), 1 Bi at 3.27 Å and 6 Sr at 3.36 to 3.72 Å"}, "lowest_mixture_of_other_formulas": [{"formula": "SrPtBi", "space_group": "Pnma", "share_of_atoms": 0.75, "formation_energy_eV_per_atom": -0.868, "structure_is_from": "Alexandria"}, {"formula": "Sr11Bi10", "space_group": "I4/mmm", "share_of_atoms": 0.202, "formation_energy_eV_per_atom": -1.06, "structure_is_from": "the Materials Project"}, {"formula": "Sr2Bi3", "space_group": "Pnna", "share_of_atoms": 0.048, "formation_energy_eV_per_atom": -0.855, "structure_is_from": "the Materials Project"}], "energy_above_that_mixture_meV_per_atom": 20}, "structure": {"cell": {"a": 4.793, "b": 11.669, "c": 16.133}, "sites": [["Sr", "4c", 0, 0.1336, 0.25], ["Sr", "8f", 0, 0.4144, 0.1103], ["Pt", "8f", 0, 0.3044, 0.6045], ["Bi", "4c", 0, 0.8335, 0.25], ["Bi", "8f", 0, 0.1329, 0.0321]], "relaxed_in": "r²SCAN+rVV10", "before_relaxation": {"source": "a calculated one from the Alexandria database", "space_group": "Cmcm", "cell": {"a": 4.844, "b": 11.812, "c": 16.409}, "sites": [["Sr", "4c", 0, 0.1344, 0.25], ["Sr", "8f", 0, 0.4155, 0.1104], ["Pt", "8f", 0, 0.304, 0.6061], ["Bi", "4c", 0, 0.8343, 0.25], ["Bi", "8f", 0, 0.1344, 0.0321]]}}, "notes_on_the_results": {"notes": ["No moments survive from a start with parallel spins."]}, "run_times": {"relaxation_and_ground_state": ["The learned potential PET-MAD, first guess at the structure, which DFT may not use (16 atoms): 28 s on 4 vCPUs (Intel Xeon).", "r²SCAN+rVV10 single point, 2 runs (16 atoms): 50 s (24 k-points, spin-polarised) and 61 s (288 k-points) on 4 vCPUs (Intel Xeon Platinum 8488C).", "r²SCAN+rVV10 single point, 2 runs (16 atoms, 96 k-points, light settings): 10 s (spin-polarised) and 12 s on 16 vCPUs (AMD EPYC).", "r²SCAN+rVV10 relaxation (16 atoms, 96 k-points, 7 steps): 1.7 min on 4 vCPUs (Intel Xeon 6975P-C).", "r²SCAN+rVV10 single point with band energies (16 atoms, 120 k-points, bands at 112 k-points): 33 s on 16 vCPUs (AMD EPYC).", "r²SCAN+rVV10 single point with density of states (16 atoms, 54 k-points, 432-point k-mesh for the density of states): 3 s on one H100 GPU.", "r²SCAN+rVV10+SOC single point with density of states (16 atoms, 54 k-points, 432-point k-mesh for the density of states): 83 s on 16 vCPUs (AMD EPYC).", "Together these used 53 vCPU-minutes and 3 s of an H100."]}}